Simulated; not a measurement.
{"property": "formation energy and charge levels of a defect in a 2D semiconductor or insulator", "host": "monolayer MoS₂ (2H)", "formula": "MoS2", "defect": "Ru on a site of Mo", "symbol": "Ru_Mo", "series": ["Atoms on a site of Mo, in monolayer MoS₂, with what is put in changing", "Monolayers with Ru on the site of a cation, with the host changing", "Ru_Mo in monolayer MoS₂, with the biaxial strain changing"], "method": "Plane-wave PAW DFT in our DFT code, on a free-standing monolayer that repeats only in its plane, with no symmetry and no vibrations. r²SCAN+rVV10 made 84 rough relaxations in a cell of 48 sites at one k-point, from different sites, remade bonds, random moves and net spins, and from the lowest neutral shapes among 120 relaxations in the learned potential PET-MAD and in another. r²SCAN+rVV10 relaxed the lowest few at each charge in the main cell of 108 sites at Γ, and HSE06, which has no dispersion here, relaxed the lowest few of those, and each charge's shape at the next. r²SCAN+rVV10 also tried HSE06's lowest. rev-vdW-DF2 relaxed only r²SCAN+rVV10's lowest, or failing that HSE06's. Each of these three functionals has its own lattice, which is held. Forces were brought under 0.025 eV/Å. The charges from −2 to +2 were tried. The screened hybrid is a single point on HSE06's structure. It is r²SCAN with a share of exact exchange that follows the sheet's calculated screening, from 6% at short range to 100% at long range. Spin–orbit coupling is only in the values that name it, which are single points with any moment along the normal. Each listed charge's lowest state in the main cell was tested by our DFT code's search for lower electronic states. A charged cell is corrected to a lone defect by our own form of the dielectric-slab correction (after Komsa and others, Phys. Rev. X 4, 031044), with r²SCAN+rVV10's static polarisabilities and the far atoms' potentials.", "lab_check_and_known_error": "This kind missed its lab check for levels, sites and ionisation energies, and passed it for the type of doping. The levels were measured by tunnelling in Mo and W dichalcogenides on substrates, while these sheets are free, and are themselves uncertain by 0.1 to 0.35 eV. With spin–orbit shifts added, HSE06's one-electron levels missed 21 measured depths by 0.30 eV on average (14% of the gap, against a mark of 10%), mostly by being shallower, and ordered 87% of clearly different pairs rightly. Its charge transition levels missed 12 by 0.29 eV (15%), the screened hybrid's by 0.27 (14%), and both ordered only 55% rightly. HSE06 had the measured type of doping in 24 of 26 cases, and the site, shape or spin in 10 of 14, some of them measured on thicker crystals, and two hosts' ionisation energies missed by 3% on average. Before doubtful measurements were set aside those were 25 of 29, 10 of 15 and, for three hosts, 6%. No formation energy was checked against a measurement. In r²SCAN+rVV10, and mostly in Mo and W dichalcogenides, a cell about twice as large moved formation energies and levels by 0.02 eV on average (under 1% of the mean energy or gap), though a shallow carrier's can move by 0.2. In that functional VASP repeated 49 formation energies to 0.02 eV on average (0.7% of their mean size), and 99 levels to under 0.01 eV (0.3% of the gap). In 59 cases from across this kind, a search with three times the starts found an HSE06 state that was over 0.1 eV lower (4% of a typical gap) at 10 of 195 charges, by up to 0.85 eV, though at none in a Mo or W dichalcogenide.", "definitions": "A defect counts as named while its guests stay near their sites and no other atom leaves its own by most of a bond. Other defects of the same atoms, such as swaps, weren't searched in full. Charge transition levels are thermodynamic, between the lowest shapes and spins found at each charge, and include the weakly screened energy of charging a sheet in vacuum. Of the band gaps, only the screened hybrid's and G₀W₀'s have that energy too, so a level just beyond another method's edge (a negative depth) can be inside a free sheet's gap. The screened hybrid's depths can be a few tenths of an eV too large, as its gap is mostly wider than G₀W₀'s and lacks spin–orbit coupling. A substrate or a dielectric would narrow the gap, and make donors and acceptors shallower. A carrier spreads over the cell if its mean weight on the outer half of the atoms is over 60% of that on all. A charge that is only such a carrier isn't counted, and a method that doesn't hold a charge has no value for its levels. A defect that is positive at mid-gap acts as a donor, and one that is negative as an acceptor, while a neutral one may still be a deep trap. There two charges are given where a level lies within 0.1 eV, and a neutral defect's spread carrier counts as given up. The screening length is 2π times the in-plane polarisability. One-electron levels are Kohn–Sham eigenvalues above that method's valence band, aligned by the far atoms with no charge correction. They're among the ten bands on either side of the last filled one, less those that spread over the cell. Without spin or spin–orbit coupling each holds two electrons. HSE06's solid reservoirs have r²SCAN+rVV10's cells, which are scaled to its own minimum unless they hold layers, chains or molecules. In a limit that is rich in one of the host's elements, the monolayer sets the other's, and no further compound is considered. A method in which the monolayer is unstable against its elements has no such limits. Heights count from the bent sheet, and nearest atoms are in Å from the defect's middle, with z along the normal. Moments are Hirshfeld's. A small v is a vacancy.", "notes": ["HSE06 suits metals poorly, so its formation energies that rest on metallic Ru are less sure, though the levels don't rest on that. In HSE06, r²SCAN+rVV10 and rev-vdW-DF2 that metal has a cohesion of about 5.3, 6.7 and 7.2 eV an atom.", "In HSE06 the level to the charge -2 lies well inside the conduction band, and isn't listed.", "In HSE06 the charge +2 is stable over less than 0.15 eV, which is within the method's error.", "In HSE06 the charge -1 is stable over less than 0.15 eV, which is within the method's error."], "host_values": {"lattice_constants_Å": {"HSE06": [3.15], "r²SCAN+rVV10": [3.172], "rev-vdW-DF2": [3.17]}, "bonds_in_HSE06_Å": {"Mo–S": [2.39]}, "band_gap_eV": {"HSE06": 2.22, "screened hybrid": 2.75, "r²SCAN+rVV10": 1.77, "rev-vdW-DF2": 1.73, "r²SCAN+rVV10 with spin–orbit coupling": 1.73, "G₀W₀ from r²SCAN, on HSE06's structure": 2.49}, "valence_band_from_the_vacuum_eV": {"HSE06": -6.38, "screened hybrid": -6.66, "r²SCAN+rVV10": -6.16, "rev-vdW-DF2": -6.16, "r²SCAN+rVV10 with spin–orbit coupling": -6.12}, "static_screening_length_in_r²SCAN+rVV10_Å": 42.2, "formation_energy_eV_per_formula_unit": {"HSE06": -2.92, "r²SCAN+rVV10": -2.78, "rev-vdW-DF2": -2.68}}, "formation_energy_when_neutral_eV": {"from hcp Ru and bcc Mo": {"HSE06": 2.83, "r²SCAN+rVV10": 3.01, "rev-vdW-DF2": 2.93}, "on the two limits": "They are lower bounds, since a guest's own compounds with the host's elements may form first, which can raise them by several eV.", "Mo-rich, with Ru from hcp Ru": {"HSE06": 2.83, "r²SCAN+rVV10": 3.01, "rev-vdW-DF2": 2.93}, "S-rich, with Ru from hcp Ru": {"HSE06": -0.09, "r²SCAN+rVV10": 0.24, "rev-vdW-DF2": 0.26}}, "charge_with_the_Fermi_level_at_mid_gap": {"HSE06": "0", "screened hybrid": "0", "r²SCAN+rVV10": "0", "rev-vdW-DF2": "0"}, "charges_stable_within_the_gap": {"HSE06": [2, 1, 0, -1], "screened hybrid": [2, 1, 0, -1]}, "charge_transition_levels": [{"transition": "(+2/+1)", "from_the_vacuum_eV": {"HSE06": -6.36, "screened hybrid": -6.32, "r²SCAN+rVV10": -6.33, "rev-vdW-DF2": -6.31, "r²SCAN+rVV10 with spin–orbit coupling": -6.33}, "above_the_valence_band_eV": {"HSE06": 0.02, "screened hybrid": 0.34, "r²SCAN+rVV10": -0.17, "rev-vdW-DF2": -0.15, "r²SCAN+rVV10 with spin–orbit coupling": -0.21}, "below_the_conduction_band_eV": {"HSE06": 2.2, "screened hybrid": 2.41, "r²SCAN+rVV10": 1.94, "rev-vdW-DF2": 1.88, "r²SCAN+rVV10 with spin–orbit coupling": 1.94}}, {"transition": "(+1/0)", "from_the_vacuum_eV": {"HSE06": -5.47, "screened hybrid": -5.41, "r²SCAN+rVV10": -5.42, "rev-vdW-DF2": -5.5, "r²SCAN+rVV10 with spin–orbit coupling": -5.42}, "above_the_valence_band_eV": {"HSE06": 0.9, "screened hybrid": 1.25, "r²SCAN+rVV10": 0.74, "rev-vdW-DF2": 0.66, "r²SCAN+rVV10 with spin–orbit coupling": 0.7}, "below_the_conduction_band_eV": {"HSE06": 1.32, "screened hybrid": 1.5, "r²SCAN+rVV10": 1.03, "rev-vdW-DF2": 1.07, "r²SCAN+rVV10 with spin–orbit coupling": 1.03}}, {"transition": "(0/-1)", "from_the_vacuum_eV": {"HSE06": -4.26, "screened hybrid": -4.25, "r²SCAN+rVV10": -4.33, "rev-vdW-DF2": -4.33, "r²SCAN+rVV10 with spin–orbit coupling": -4.33}, "above_the_valence_band_eV": {"HSE06": 2.12, "screened hybrid": 2.41, "r²SCAN+rVV10": 1.83, "rev-vdW-DF2": 1.83, "r²SCAN+rVV10 with spin–orbit coupling": 1.8}, "below_the_conduction_band_eV": {"HSE06": 0.1, "screened hybrid": 0.35, "r²SCAN+rVV10": -0.07, "rev-vdW-DF2": -0.11, "r²SCAN+rVV10 with spin–orbit coupling": -0.07}}], "agreement_of_the_methods": "HSE06, r²SCAN+rVV10 and rev-vdW-DF2 agree on the sign of the formation energy from the elements, and span 0.18 eV, or 6% of the largest. HSE06, screened hybrid, r²SCAN+rVV10 and rev-vdW-DF2 agree on its charge at mid-gap. From the vacuum, the 4 functionals' (+2/+1) levels span 0.05 eV, or 2% of HSE06's gap. From the vacuum, the 4 functionals' (+1/0) levels span 0.09 eV, or 4% of HSE06's gap. From the vacuum, the 4 functionals' (0/-1) levels span 0.08 eV, or 4% of HSE06's gap.", "states": [{"charge": 2, "method": "HSE06", "net_spin_μB": 0, "structure": "One Ru lies on a site of Mo, with 6 S at 2.36 Å and 6 Mo at 3.15 Å.", "Bader_charges_e": ["Ru +0.53"], "one_electron_levels_in_the_gap_eV": {"HSE06": ["1.46: empty, 56% on Mo, 28% on S, 16% on Ru", "1.58 (×2): empty, 39% on Mo, 38% on S, 23% on Ru"], "r²SCAN+rVV10 with spin–orbit coupling": ["0.95 (×2): empty", "1.00 (×2): empty", "1.08 (×2): empty", "1.67 (×2): empty"]}, "charge_correction_eV": 3.01, "nearest_atoms": ["Ru 0.00 0.00 0.00", "S -1.56 -0.90 1.52", "S 0.00 1.80 1.53", "S 0.00 1.80 -1.53", "S -1.56 -0.90 -1.53", "S 1.56 -0.90 1.52", "S 1.56 -0.90 -1.53", "Mo -1.58 -2.72 0.00", "Mo -1.57 2.73 0.00", "Mo 1.58 -2.73 0.00", "Mo 3.15 -0.01 0.00", "Mo 1.57 2.73 0.00", "Mo -3.15 0.00 0.00"]}, {"charge": 1, "method": "HSE06", "net_spin_μB": 1, "structure": "One Ru lies 0.15 Å sideways from a site of Mo, with 6 S at 2.33 (×2) and 2.37 (×4) Å and 6 Mo at 3.04 (×2), 3.13 (×2) and 3.33 (×2) Å.", "largest_moments_μB": ["Mo 0.31", "Mo 0.31", "Ru 0.26"], "Bader_charges_e": ["Ru +0.57"], "one_electron_levels_in_the_gap_eV": {"HSE06": ["0.57: up, filled, 48% on Mo, 35% on S, 17% on Ru", "1.78: up, empty, 51% on Mo, 30% on S, 18% on Ru", "1.95: up, empty, 47% on Mo, 35% on S, 18% on Ru", "1.71: down, empty, 56% on Mo, 29% on S, 16% on Ru", "1.85: down, empty, 44% on Mo, 33% on S, 23% on Ru", "2.05: down, empty, 45% on Mo, 36% on S, 19% on Ru"], "r²SCAN+rVV10 with spin–orbit coupling": ["0.65: filled", "1.22 (×2): empty", "1.29: empty", "1.39: empty", "1.48: empty"]}, "charge_correction_eV": 0.76, "nearest_atoms": ["Ru 0.00 0.00 0.00", "S 0.16 1.83 1.50", "S 0.16 1.83 -1.50", "S 1.67 -0.78 1.50", "S 1.67 -0.78 -1.50", "S -1.50 -0.86 1.56", "S -1.50 -0.87 -1.56", "Mo -1.48 -2.66 0.00", "Mo -3.04 0.05 0.00", "Mo -1.43 2.79 0.00", "Mo 1.70 -2.63 0.00", "Mo 1.76 2.83 0.00", "Mo 3.33 0.11 0.00"]}, {"charge": 0, "method": "HSE06", "net_spin_μB": 0, "structure": "One Ru lies 0.29 Å sideways from a site of Mo, with 6 S at 2.30 (×2) and 2.38 (×4) Å and 6 Mo at 2.95 (×2), 3.11 (×2) and 3.49 (×2) Å.", "Bader_charges_e": ["Ru +0.56"], "one_electron_levels_in_the_gap_eV": {"HSE06": ["0.78: filled, 54% on Mo, 32% on S, 14% on Ru", "2.02: empty, 56% on Mo, 27% on S, 17% on Ru"], "r²SCAN+rVV10 with spin–orbit coupling": ["0.87 (×2): filled", "1.48 (×2): empty"]}, "nearest_atoms": ["Ru 0.00 0.00 0.00", "S 0.31 1.85 1.47", "S 1.75 -0.65 1.47", "S 0.31 1.85 -1.47", "S 1.75 -0.65 -1.47", "S -1.44 -0.83 1.58", "S -1.44 -0.83 -1.59", "Mo -2.94 0.10 0.00", "Mo -1.39 -2.60 0.00", "Mo -1.30 2.83 0.00", "Mo 1.81 -2.54 0.00", "Mo 3.48 0.23 0.00", "Mo 1.94 2.90 0.00"], "next_states_found": [{"higher_by_eV": {"HSE06": 0.19}, "net_spin_μB": 2, "structure": "One Ru lies 0.15 Å sideways from a site of Mo, with 6 S at 2.35 (×4) and 2.38 (×2) Å and 6 Mo at 3.03 (×2), 3.21 (×2) and 3.30 (×2) Å."}, {"higher_by_eV": {"HSE06": 0.24}, "net_spin_μB": 0, "structure": "One Ru lies 0.15 Å sideways from a site of Mo, with 6 S at 2.35 (×4) and 2.38 (×2) Å and 6 Mo at 3.03 (×2), 3.21 (×2) and 3.31 (×2) Å. Its moments are opposed (a broken-symmetry state), so this isn't a true gap between multiplets."}]}, {"charge": -1, "method": "HSE06", "net_spin_μB": 1, "structure": "One Ru lies 0.29 Å sideways from a site of Mo, with 6 S at 2.31 (×2), 2.36 (×2) and 2.39 (×2) Å and 6 Mo at 2.92, 3.00, 3.07, 3.28, 3.45 and 3.50 Å.", "largest_moments_μB": ["Mo 0.46", "Ru 0.30", "Mo -0.07", "Mo -0.07", "Mo 0.06", "S 0.05", "S 0.05"], "Bader_charges_e": ["Ru +0.60"], "one_electron_levels_in_the_gap_eV": {"HSE06": ["0.98: up, filled, 50% on Mo, 33% on S, 17% on Ru", "1.40: up, filled, 52% on Mo, 31% on S, 17% on Ru", "1.03: down, filled, 50% on Mo, 32% on S, 18% on Ru"], "r²SCAN+rVV10 with spin–orbit coupling": ["1.05: filled", "1.10: filled", "1.38: filled"]}, "charge_correction_eV": 0.75, "nearest_atoms": ["Ru 0.00 0.00 0.00", "S 1.75 -0.75 1.45", "S 1.75 -0.75 -1.45", "S 0.33 1.81 -1.48", "S 0.33 1.81 1.48", "S -1.42 -0.91 1.59", "S -1.42 -0.91 -1.59", "Mo -2.92 0.04 0.00", "Mo -1.35 -2.68 0.00", "Mo -1.28 2.79 0.00", "Mo 1.88 -2.68 0.00", "Mo 3.50 0.13 0.00", "Mo 1.96 2.84 0.00"], "next_states_found": [{"higher_by_eV": {"HSE06": 0.23}, "net_spin_μB": 3, "structure": "One Ru lies on a site of Mo, with 6 S at 2.37 Å and 6 Mo at 3.20 Å."}, {"higher_by_eV": {"HSE06": 0.26}, "net_spin_μB": 1, "structure": "One Ru lies 0.10 Å along the normal and 0.33 Å sideways from a site of Mo, with 6 S at 2.26, 2.28, 2.36 (×2) and 2.58 (×2) Å and 6 Mo at 2.92 (×2), 3.12 (×2) and 3.53 (×2) Å."}]}], "lowest_neutral_shapes_of_the_search": [{"method": "r²SCAN+rVV10, roughly, in the small cell", "above_the_lowest_eV": 0.0, "net_spin_μB": 0, "structure": "One Ru lies 0.27 Å sideways from a site of Mo, with 6 S at 2.31 (×2) and 2.40 (×4) Å and 6 Mo at 2.97 (×2), 3.15 (×2) and 3.50 (×2) Å."}, {"method": "r²SCAN+rVV10, roughly, in the small cell", "above_the_lowest_eV": 0.52, "net_spin_μB": 0, "structure": "One Ru lies 0.22 Å along the normal and 0.14 Å sideways from a site of Mo, with 5 S at 2.30 (×3) and 2.38 (×2) Å and 6 Mo at 3.06 (×2), 3.20 (×2) and 3.29 (×2) Å. From it, that site's other neighbours are 1 S at 3.04 Å."}], "run_times": ["r²SCAN+rVV10 single point in our DFT code (48 atoms): 16 s on 4 vCPUs (AMD EPYC).", "r²SCAN+rVV10 rough relaxations of the search, up to eight in turn, in our DFT code, 19 runs (48 atoms): 60 to 2,033 s each on 4 vCPUs (AMD EPYC, Intel Xeon).", "relaxations with a learned potential, and not DFT (48 atoms): 10 s on one shared H100.", "relaxations with the learned potential PET-MAD, and not DFT (48 atoms): 81 s on 16 vCPUs (Intel Xeon).", "r²SCAN+rVV10 single point in our DFT code, 7 runs (108 atoms): 24 to 109 s each on 16 vCPUs (AMD EPYC).", "r²SCAN+rVV10 relaxation in our DFT code, 11 runs (108 atoms): 58 to 160 s each on 16 vCPUs (AMD EPYC, Intel Xeon).", "HSE06 single point in our DFT code (108 atoms): 13 s on one H200.", "HSE06 relaxation in our DFT code, 13 runs (108 atoms): 13 to 28 s each on one H200.", "HSE06 relaxation in our DFT code, 2 runs (108 atoms): 17 to 19 s each on one H100.", "HSE06 relaxation in our DFT code, 2 runs (108 atoms): 194 to 2,010 s each on 16 vCPUs (Intel Xeon).", "HSE06 search for a lower electronic state in our DFT code, 4 runs (108 atoms): 29 to 47 s each on one H200.", "r²SCAN+rVV10 search for a lower electronic state in our DFT code, 5 runs (108 atoms): 192 to 505 s each on 16 vCPUs (AMD EPYC, Intel Xeon).", "screened hybrid single point in our DFT code (108 atoms): 22 s on one H200.", "screened hybrid single point with a search for a lower electronic state in our DFT code, 4 runs (108 atoms): 35 to 84 s each on one H200.", "rev-vdW-DF2 single point in our DFT code (108 atoms): 21 s on 16 vCPUs (AMD EPYC).", "rev-vdW-DF2 relaxation with a search for a lower electronic state in our DFT code, 5 runs (108 atoms): 41 to 321 s each on 16 vCPUs (AMD EPYC).", "r²SCAN+rVV10 spin–orbit single point in our DFT code (108 atoms): 10 s on one H200.", "r²SCAN+rVV10 spin–orbit single point with a search for a lower electronic state in our DFT code, 4 runs (108 atoms): 18 to 36 s each on one H200.", "HSE06 search for a lower electronic state in our DFT code (108 atoms): 140 s on one H100.", "screened hybrid single point with a search for a lower electronic state in our DFT code (108 atoms): 41 s on one H100.", "r²SCAN+rVV10 spin–orbit single point with a search for a lower electronic state in our DFT code (108 atoms): 21 s on one H100."]}